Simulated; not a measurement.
{"formula": "La6Pd13Zn4", "space_group": "Im-3m", "property": "dilute substitutional solute", "of": {"solute": "Ge"}, "method": {"name": "r²SCAN supercell, relaxed in a fixed cell and corrected for its strain", "program": "dft", "known_error": "In pure non-magnetic metals, plain r²SCAN missed 22 measured heats of solution by 0.13 eV on average and up to 0.5, 32 changes of volume by 0.6 Å³ and up to 3.8, with transition metals' the worst, and 18 bindings with a vacancy by 0.07 eV and up to 0.2, and all three heats at saturation were 0.3 to 0.7 eV too high; no compound was checked."}, "notes": ["One atom of Ge took the place of one of Pd or Zn or La in a supercell of 69 atoms that repeats every 9.7 Å, and the atoms were relaxed in the fixed cell. Each of four unlike sites was calculated.", "An element's sites are numbered in the order in which the structure lists them."], "structure": {"cell": {"a": 9.713}, "sites": [["La", "12e", 0.3046, 0, 0], ["Pd", "2a", 0, 0, 0], ["Pd", "24h", 0, 0.3286, 0.3286], ["Zn", "8c", 0.25, 0.25, 0.25]], "relaxed_in": "r²SCAN", "starting_structure": "a calculated one from the Materials Project"}, "values": {"replaces": "Pd", "site": ["Pd", "2a", 0, 0, 0], "heat_of_solution_from_its_element_eV": -1.07, "chemical_potential_of_the_replaced_atom_for_that_heat_from_its_element_eV": -0.99, "heat_of_solution_at_saturation_eV": 0.2, "change_of_volume_Å3_per_solute_atom": 4.9}, "ground_state": {"method": "r²SCAN", "program": "dft", "energy_above_hull_meV_per_atom": 0, "magnetic_order": "none"}, "notes_on_the_results": {"notes": ["Its heat of solution on Pd1 is −1.07 eV, counted from Ge (space group Fd-3m), so dissolving it gives off heat. That is for the growth of the host that favours the solute most, with a chemical potential, counted from the element at 0 K, of −0.99 eV for Pd, in equilibrium with solid LaPd from the Materials Project and solid LaPdZn from the Materials Project. The heat would be −0.79 eV on Zn, −0.20 eV on Pd2 and 0.83 eV on La, in the growth that favours each. So those differences needn't be site preferences. The Ge prefers the site of Pd1 to that of Zn by 0.43 eV where the host is grown poorest in Pd, the site of Pd1 to that of Zn by 0.09 eV where it is poorest in Zn, and the site of Pd1 to that of Zn by 0.17 eV where it is poorest in La. At saturation the heat on Pd1 is 0.20 eV, with chemical potentials, counted from the elements at 0 K, of −1.19 eV for Ge and −0.91 eV for Pd, in equilibrium with solid LaPd₃Zn₂ (structure by analogy), solid LaPdGe (structure by analogy) and solid La₃Pd₄Zn₄ from the Materials Project. That heat depends on how stable solid LaPd₃Zn₂ and solid LaPdGe really are, for which only a predicted structure was used. The higher the heat at saturation, the less dissolves.", "With the Ge on Pd1, relaxing moves the nearest atoms: 6 La by 0.04 Å outwards. The Ge stays on the site, and as nearest neighbours has 6 La at 3.00 Å. By the cell's stress and the host's bulk modulus, each atom of Ge would swell the crystal by 4.9 Å³, or 25% of a mean atom's volume. This state has no moments, and no run started with one on the solute.", "On Zn the Ge would change the volume by −0.3 Å³, and has 6 Pd at 2.67 Å. On Pd2 it would change the volume by +1.5 Å³, and has 2 Zn at 2.67 Å, 4 Pd at 2.70 Å and 4 La at 3.17 to 3.20 Å. On La it would change the volume by −14.2 Å³, and has 9 Pd at 2.54 to 3.18 Å, 1 La at 3.38 Å and 4 Zn at 3.58 Å.", "No site between the atoms was calculated. Each cell was relaxed again after the Ge had been pushed 0.3 Å off its place, so that no symmetry could hold it. That gained no more than 0.02 eV. A lower form may still have been missed. Zero-point motion and the entropy of vibrations are left out."]}, "run_times": {"this_property": ["Choice of a supercell: 2 s on 16 vCPUs (AMD EPYC).", "r²SCAN single point, 11 runs: from 18 s (23 atoms, 300 k-points) to 3.3 min (69 atoms, 100 k-points) on 16 vCPUs (AMD EPYC), summing to 17 min.", "r²SCAN relaxation in a fixed cell, 12 runs (69 atoms, 16 k-points): from 32 s (4 steps) to 3.5 min (7 steps) on 16 vCPUs (AMD EPYC), summing to 18 min.", "Together these used 9.3 vCPU-hours.", "Its runs, timed or not, include those on the perfect crystal, but not any shared ones behind its elements' energies and its competing phases."]}}